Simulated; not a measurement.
{"molecule": "HfCl2Br2", "what": "How dibromodichlorohafnium ionises, takes up an electron and breaks into ions, in the gas", "formula": "Br2Cl2Hf", "about": "Each species is calculated as one molecule in vacuum, in its lowest form found. Molecules are chosen to fill series, and some have never been made.", "series": ["The ions of MCl2Br2, in the gas", "The ions of HfCl2X2, in the gas", "The ions of HfClₙBr2, in the gas", "The ions of HfCl₄₋ₙBrₙ, in the gas", "The ions of HfCl2Brₙ, in the gas", "Ions by the loss of Cl from MCl2Br2, in the gas", "Ions by the loss of Cl from HfCl2X2, in the gas", "Ions by the loss of Cl from HfCl₄₋ₙBrₙ, in the gas", "Ions by the loss of Cl from HfCl2Brₙ, in the gas", "Ions by the loss of Br from MCl2Br2, in the gas", "Ions by the loss of X from HfCl2X2, in the gas", "Ions by the loss of Br from HfClₙBr2, in the gas", "Ions by the loss of Br from HfCl₄₋ₙBrₙ, in the gas"], "method": {"program": "PySCF 2.15.1, with density fitting. Our own code converges most of its orbitals, by direct minimisation, moves the atoms, and does some of its sums in a faster order.", "structures": "Relaxed in ωB97X-D3(BJ) and def2-TZVP (def2-SVP on C and H past 12 atoms), with core potentials beyond Kr, and with diffuse s and p functions for an anion. Differences of its forces gave the harmonic vibrations. Hirshfeld's charges and spins rest on spherical, spin-restricted Hartree–Fock atoms in their ground configurations, with fractional fillings.", "search": "A neutral's shapes, conformers and spins were searched with the learned potential OrbMol-v2, and then with DFT. Each ion was relaxed in its likely spins, first in def2-SVP, from the neutral's structure, from forms that the potential proposed and, with up to 8 atoms, from stretched and bent ones. It's the lowest form that any start reached, even if its bonds changed. Other isomers weren't searched for, and may lie lower.", "energies": "Differences of single points on those structures, with all electrons and scalar relativity (X2C), in x2c-TZVPPall with diffuse s, p and d functions (on H, x2c-TZVPall with a diffuse s). Each electronic state is the lowest found in ωB97X-D3(BJ), and the other methods start from it. Open shells are unrestricted, and so is a singlet where that was found to lower it. The main method is ωB97M-V, whose VV10 term is added after convergence, and B2GP-PLYP is a double hybrid. Each species has the spin that is lowest in ωB97M-V, unless all three other functionals put another lower. PBE0, and r²SCAN more so, tend to spread a hole or an extra electron too widely, which makes such ions too stable. An anion counts only if it holds its electron, in ωB97M-V and at its own structure, since the energy of one that doesn't depends on the basis.", "CCSD(T)": "On BHandHLYP's determinant of the same state, in x2c-QZVPPall with diffuse s to f functions (on H, x2c-TZVPPall with diffuse s and p). The empty orbitals are cut to the natural ones with fillings over about 10⁻⁴, and MP2 adds the rest. The valence is correlated, with the outer core of groups 1 to 12 and the filled d shell of groups 13 and 14. It isn't extrapolated to a complete basis.", "shared_terms": "Every method's value includes the same spin–orbit shift, from two-component X2C with Boettger's screening, in a split-valence basis, with 30% exact and 70% non-collinear Slater exchange, whose spin part is scaled where a transition metal's spin would otherwise change. In tests that scaling itself lowered a state by up to 0.14 eV (2% of an ionisation energy), and which states had it isn't recorded. The shift can also miss much of a degenerate level's lowering, which matters most in small radicals of heavy metals. Adiabatic values and thresholds are for 0 K, with the same unscaled zero-point energies. Vertical ones have none. An affinity is positive where the anion lies below the neutral.", "neutrals_whose_search_was_refined_in_PBE0-D3(BJ)_in_dft": ["HfCl2Br"]}, "checks_against_measurements": ["On 24 measured vertical ionisation energies of transition metals' compounds (d⁰ and d¹⁰ halides and oxides, metallocenes and two carbonyls), ωB97M-V is off by a mean of 0.22 eV (2.3%), which passes the limit of 5% that was set beforehand, as do its trends. It had no case like this one, so this counts as unchecked.", "On 23 measured adiabatic ionisation energies of transition metals' compounds (small oxides, carbonyls, Cp compounds and three monofluorides), ωB97M-V is off by a mean of 0.22 eV (2.9%), which passes the limit of 5% that was set beforehand, as do its trends. It had no case like this one, so this counts as unchecked.", "On 36 measured adiabatic electron affinities of transition metals' compounds (mostly oxides and carbonyls, with only two halides), ωB97M-V is off by a mean of 0.20 eV (9.8%), which passes the limit of 12% that was set beforehand, as do its trends. It had no case like this one, so this counts as unchecked.", "On 14 measured vertical detachment energies (two thirds of them of metal halides' closed-shell anions), ωB97M-V is off by a mean of 0.13 eV (2.7%), but that is too few to judge. It gave no value for 1 more. Its mean signed error is -2.0%, and its largest is 0.22 eV. Its differences between related molecules are 17% off, and 5 of the 5 that are clearly not zero have the right sign. The other methods' mean errors are PBE0-D3(BJ) 11.1% on 14, r²SCAN-D4 15.0% on 14, B2GP-PLYP-D3(BJ) 5.4% on 14, CCSD(T) 1.2% on 14.", "On 16 measured thresholds of dissociative ionisation (of halomethanes, three hydrides and three carbonyls), ωB97M-V is off by a mean of 0.25 eV (2.1%), which passes the limit of 3% that was set beforehand, as do its trends. It had no case like this one, so this counts as unchecked.", "Vertical affinities and the other thresholds have no check of their own."], "check_of_the_search": "120 of these molecules, of up to 25 atoms, were drawn at random and calculated again from other starts, with twice the search. Of 63 main-group ones, 59 kept their ionisation energies and adiabatic affinity within 0.05 eV (about 0.5% of an ionisation energy), and in 1 a value changed by over 0.2 eV or only one search found the ion. Of 57 with a transition metal, 54 kept their ionisation energies and adiabatic affinity within 0.05 eV (about 0.5% of an ionisation energy), and in none a value changed by over 0.2 eV or only one search found the ion.", "check_in_a_second_code": "Psi4 1.11 repeated ωB97M-V's single points for 56 small molecules drawn at random, from its own first guess and with no search for the electronic state. Of 99 adiabatic ionisation energies and affinities, 88 agree within 0.02 eV (about 0.2% of an ionisation energy, or 1% of an affinity), and 9 differ by over 0.1 eV. In 8 of those Psi4's total energies are the higher, as they would be if it stopped in a higher state. The median difference is 0.3 meV. ", "ionisation": {"vertical_ionisation_energy": {"eV": {"ωB97M-V": 11.05, "PBE0-D3(BJ)": 10.69, "r²SCAN-D4": 10.5, "B2GP-PLYP-D3(BJ)": 10.94, "CCSD(T)": 11.1}, "agreement": "They agree on its sign, and span 0.60 eV (5% of ωB97M-V's).", "of_which_eV": {"spin–orbit": -0.11}}, "adiabatic_ionisation_energy": {"eV": {"ωB97M-V": 10.55, "PBE0-D3(BJ)": 10.4, "r²SCAN-D4": 10.4, "B2GP-PLYP-D3(BJ)": 10.55, "CCSD(T)": 10.65}, "agreement": "They agree on its sign, and span 0.25 eV (2% of ωB97M-V's).", "of_which_eV": {"zero-point": 0.0, "spin–orbit": -0.01}}, "the_ion's_relaxation_from_the_neutral's_structure_in_ωB97M-V_eV": -0.59, "the_orbital_that_is_emptied_in_ωB97M-V": {"percent_on": {"Br 4p": 93, "Cl 3p": 6}, "rms_radius_Å": 2.4, "without_that_electron_it_is_a": "doublet"}}, "attachment": {"vertical_electron_affinity": {"eV": {"ωB97M-V": 0.8, "PBE0-D3(BJ)": 0.74, "r²SCAN-D4": 0.65, "B2GP-PLYP-D3(BJ)": 0.58, "CCSD(T)": 0.62}, "agreement": "They agree on its sign, and span 0.22 eV (28% of ωB97M-V's).", "of_which_eV": {"spin–orbit": 0.06}}, "adiabatic_electron_affinity": {"eV": {"ωB97M-V": 1.28, "PBE0-D3(BJ)": 1.21, "r²SCAN-D4": 1.2, "B2GP-PLYP-D3(BJ)": 1.14, "CCSD(T)": 1.22}, "agreement": "They agree on its sign, and span 0.14 eV (11% of ωB97M-V's).", "of_which_eV": {"zero-point": 0.02, "spin–orbit": -0.02}}, "anion's_vertical_detachment_energy": {"eV": {"ωB97M-V": 2.3, "PBE0-D3(BJ)": 2.24, "r²SCAN-D4": 2.25, "B2GP-PLYP-D3(BJ)": 2.15, "CCSD(T)": 2.18}, "agreement": "They agree on its sign, and span 0.15 eV (7% of ωB97M-V's).", "of_which_eV": {"spin–orbit": 0.01}}, "the_ion's_relaxation_from_the_neutral's_structure_in_ωB97M-V_eV": -0.55, "the_extra_electron's_orbital_in_the_relaxed_anion_in_ωB97M-V": {"percent_on": {"Hf 5d": 61, "Hf 6s": 17, "Br 4p": 6, "Cl 3p": 6, "beyond the free atoms' filled and partly filled shells": 10}, "rms_radius_Å": 1.8, "without_that_electron_it_is_a": "singlet"}}, "breaking": {"a_threshold_is": "The least energy that an electron has to bring, for two parts at rest in their lowest forms. An ion can appear later than that, since no barrier or rate of breaking is calculated, and attachment happens only at the molecule's resonances, which aren't calculated either. A negative threshold means that the step gives out energy. To break a bond into neutrals or an ion pair, an electron usually has to excite the molecule first, which can take several eV more than the energy given. Only the breaks that are listed were calculated, and another, such as one within a ligand or the loss of H2 or HX, may need less.", "breaks": [{"parts": [{"species": "HfClBr2", "name": "dibromochlorohafnium", "spins": {"HfClBr2": "doublet", "HfClBr2⁺": "singlet", "HfClBr2⁻": "singlet"}, "in_ωB97M-V_eV": {"adiabatic ionisation energy": 7.67, "adiabatic electron affinity": 1.37}}, {"species": "Cl", "name": "chlorine atom", "spins": {"Cl": "doublet", "Cl⁺": "triplet", "Cl⁻": "singlet"}, "in_ωB97M-V_eV": {"adiabatic ionisation energy": 12.99, "adiabatic electron affinity": 3.59}}], "thresholds": [{"bond dissociation energy at 0 K": "HfCl2Br2 → HfClBr2 + Cl", "eV": {"ωB97M-V": 5.21, "PBE0-D3(BJ)": 5.18, "r²SCAN-D4": 5.24, "B2GP-PLYP-D3(BJ)": 5.26, "CCSD(T)": 5.19}, "agreement": "They agree on its sign, and span 0.08 eV (2% of ωB97M-V's).", "of_which_eV": {"zero-point": -0.04, "spin–orbit": -0.03}}, {"dissociative ionisation": "e⁻ + HfCl2Br2 → HfClBr2⁺ + Cl + 2 e⁻", "eV": {"ωB97M-V": 12.88, "PBE0-D3(BJ)": 12.79, "r²SCAN-D4": 12.88, "B2GP-PLYP-D3(BJ)": 12.85, "CCSD(T)": 12.86}, "agreement": "They agree on its sign, and span 0.09 eV (1% of ωB97M-V's).", "of_which_eV": {"zero-point": -0.03, "spin–orbit": -0.04}, "dissociation_energy_of_HfCl2Br2⁺_into_these_in_ωB97M-V_eV": 2.33}, {"dissociative ionisation": "e⁻ + HfCl2Br2 → HfClBr2 + Cl⁺ + 2 e⁻", "eV": {"ωB97M-V": 18.2, "PBE0-D3(BJ)": 18.15, "r²SCAN-D4": 18.27, "B2GP-PLYP-D3(BJ)": 18.15, "CCSD(T)": 18.09}, "agreement": "They agree on its sign, and span 0.18 eV (1% of ωB97M-V's).", "of_which_eV": {"zero-point": -0.04, "spin–orbit": 0.0}, "dissociation_energy_of_HfCl2Br2⁺_into_these_in_ωB97M-V_eV": 7.65}, {"dissociative attachment": "e⁻ + HfCl2Br2 → HfClBr2⁻ + Cl", "eV": {"ωB97M-V": 3.84, "PBE0-D3(BJ)": 3.96, "r²SCAN-D4": 4.11, "B2GP-PLYP-D3(BJ)": 3.91, "CCSD(T)": 3.71}, "agreement": "They agree on its sign, and span 0.40 eV (10% of ωB97M-V's).", "of_which_eV": {"zero-point": -0.05, "spin–orbit": -0.04}, "dissociation_energy_of_HfCl2Br2⁻_into_these_in_ωB97M-V_eV": 5.13}, {"dissociative attachment": "e⁻ + HfCl2Br2 → HfClBr2 + Cl⁻", "eV": {"ωB97M-V": 1.63, "PBE0-D3(BJ)": 1.66, "r²SCAN-D4": 1.67, "B2GP-PLYP-D3(BJ)": 1.75, "CCSD(T)": 1.67}, "agreement": "They agree on its sign, and span 0.12 eV (7% of ωB97M-V's).", "of_which_eV": {"zero-point": -0.04, "spin–orbit": 0.01}, "dissociation_energy_of_HfCl2Br2⁻_into_these_in_ωB97M-V_eV": 2.91}, {"ion pair": "e⁻ + HfCl2Br2 → HfClBr2⁺ + Cl⁻ + e⁻", "eV": {"ωB97M-V": 9.29, "PBE0-D3(BJ)": 9.27, "r²SCAN-D4": 9.31, "B2GP-PLYP-D3(BJ)": 9.34, "CCSD(T)": 9.33}, "agreement": "They agree on its sign, and span 0.07 eV (1% of ωB97M-V's).", "of_which_eV": {"zero-point": -0.03, "spin–orbit": 0.0}}]}, {"parts": [{"species": "HfCl2Br", "name": "bromodichlorohafnium", "spins": {"HfCl2Br": "doublet", "HfCl2Br⁺": "singlet", "HfCl2Br⁻": "singlet"}, "in_ωB97M-V_eV": {"adiabatic ionisation energy": 7.72, "adiabatic electron affinity": 1.35}}, {"species": "Br", "name": "bromine atom", "spins": {"Br": "doublet", "Br⁺": "triplet", "Br⁻": "singlet"}, "in_ωB97M-V_eV": {"adiabatic ionisation energy": 11.71, "adiabatic electron affinity": 3.23}}], "thresholds": [{"bond dissociation energy at 0 K": "HfCl2Br2 → HfCl2Br + Br", "eV": {"ωB97M-V": 4.44, "PBE0-D3(BJ)": 4.51, "r²SCAN-D4": 4.57, "B2GP-PLYP-D3(BJ)": 4.61, "CCSD(T)": 4.5}, "agreement": "They agree on its sign, and span 0.17 eV (4% of ωB97M-V's).", "of_which_eV": {"zero-point": -0.03, "spin–orbit": -0.13}}, {"dissociative ionisation": "e⁻ + HfCl2Br2 → HfCl2Br⁺ + Br + 2 e⁻", "eV": {"ωB97M-V": 12.16, "PBE0-D3(BJ)": 12.19, "r²SCAN-D4": 12.28, "B2GP-PLYP-D3(BJ)": 12.28, "CCSD(T)": 12.23}, "agreement": "They agree on its sign, and span 0.12 eV (1% of ωB97M-V's).", "of_which_eV": {"zero-point": -0.02, "spin–orbit": -0.14}, "dissociation_energy_of_HfCl2Br2⁺_into_these_in_ωB97M-V_eV": 1.62}, {"dissociative ionisation": "e⁻ + HfCl2Br2 → HfCl2Br + Br⁺ + 2 e⁻", "eV": {"ωB97M-V": 16.15, "PBE0-D3(BJ)": 16.26, "r²SCAN-D4": 16.38, "B2GP-PLYP-D3(BJ)": 16.28, "CCSD(T)": 16.18}, "agreement": "They agree on its sign, and span 0.23 eV (1% of ωB97M-V's).", "of_which_eV": {"zero-point": -0.03, "spin–orbit": -0.18}, "dissociation_energy_of_HfCl2Br2⁺_into_these_in_ωB97M-V_eV": 5.61}, {"dissociative attachment": "e⁻ + HfCl2Br2 → HfCl2Br⁻ + Br", "eV": {"ωB97M-V": 3.09, "PBE0-D3(BJ)": 3.3, "r²SCAN-D4": 3.46, "B2GP-PLYP-D3(BJ)": 3.27, "CCSD(T)": 3.04}, "agreement": "They agree on its sign, and span 0.42 eV (14% of ωB97M-V's).", "of_which_eV": {"zero-point": -0.05, "spin–orbit": -0.14}, "dissociation_energy_of_HfCl2Br2⁻_into_these_in_ωB97M-V_eV": 4.37}, {"dissociative attachment": "e⁻ + HfCl2Br2 → HfCl2Br + Br⁻", "eV": {"ωB97M-V": 1.21, "PBE0-D3(BJ)": 1.25, "r²SCAN-D4": 1.24, "B2GP-PLYP-D3(BJ)": 1.38, "CCSD(T)": 1.24}, "agreement": "They agree on its sign, and span 0.17 eV (14% of ωB97M-V's).", "of_which_eV": {"zero-point": -0.03, "spin–orbit": 0.03}, "dissociation_energy_of_HfCl2Br2⁻_into_these_in_ωB97M-V_eV": 2.5}, {"ion pair": "e⁻ + HfCl2Br2 → HfCl2Br⁺ + Br⁻ + e⁻", "eV": {"ωB97M-V": 8.93, "PBE0-D3(BJ)": 8.92, "r²SCAN-D4": 8.95, "B2GP-PLYP-D3(BJ)": 9.05, "CCSD(T)": 8.97}, "agreement": "They agree on its sign, and span 0.13 eV (1% of ωB97M-V's).", "of_which_eV": {"zero-point": -0.02, "spin–orbit": 0.01}}]}], "notes": ["In ωB97M-V the lowest dissociative ionisation here is e⁻ + HfCl2Br2 → HfCl2Br⁺ + Br + 2 e⁻, at 12.16 eV. It's the lowest in the other methods too.", "In ωB97M-V the lowest dissociative attachment here is e⁻ + HfCl2Br2 → HfCl2Br + Br⁻, at 1.21 eV. It's the lowest in the other methods too."]}, "structures": [{"species": "HfCl2Br2", "spin": "singlet", "starts_relaxed": {"by the learned potential": 16, "by DFT": 5}, "in_ωB97X-D3(BJ)": {"parts": [{"part": "Hf", "count": 1, "Hirshfeld_charge_e": 0.59}, {"part": "Cl", "count": 2, "distances_Å": {"Hf–Cl": 2.312}, "Hirshfeld_charge_e": -0.16}, {"part": "Br", "count": 2, "distances_Å": {"Hf–Br": 2.458}, "Hirshfeld_charge_e": -0.14}], "angles_degrees": {"Br–Hf–Br": [109], "Br–Hf–Cl": [110], "Cl–Hf–Cl": [109]}, "zero_point_energy_eV": 0.111, "harmonic_wavenumbers_cm⁻¹": "67 82 83 92 100 267 290 400 404", "atoms_Å": "Hf 0.000 0.000 0.000; Cl 0.440 -2.112 -0.832; Cl -2.267 0.195 0.415; Br 0.682 1.692 -1.647; Br 1.252 0.342 2.087"}}, {"species": "HfCl2Br2⁺", "spin": "doublet", "⟨S²⟩_in_ωB97M-V": 0.76, "starts_relaxed": {"by the learned potential": 22, "by DFT": 9}, "in_ωB97X-D3(BJ)": {"parts": [{"part": "Hf", "count": 1, "Hirshfeld_charge_e": 0.77, "Hirshfeld_spin": -0.01}, {"part": "Cl", "count": 2, "distances_Å": {"Hf–Cl": 2.269}, "Hirshfeld_charge_e": -0.06, "Hirshfeld_spin": 0.0}, {"part": "Br", "count": 2, "distances_Å": {"Hf–Br": 2.529}, "Hirshfeld_charge_e": 0.17, "Hirshfeld_spin": 0.5}], "angles_degrees": {"Br–Hf–Br": [71], "Br–Hf–Cl": [116], "Cl–Hf–Cl": [116]}, "zero_point_energy_eV": 0.109, "harmonic_wavenumbers_cm⁻¹": "52 60 68 94 123 205 267 436 447", "atoms_Å": "Hf 0.000 0.000 0.000; Cl 0.568 -2.036 -0.826; Cl -2.204 0.289 0.458; Br 1.161 1.981 -1.060; Br 1.614 0.993 1.676"}}, {"species": "HfCl2Br2⁻", "spin": "doublet", "⟨S²⟩_in_ωB97M-V": 0.75, "starts_relaxed": {"by the learned potential": 22, "by DFT": 10}, "in_ωB97X-D3(BJ)": {"parts": [{"part": "Hf", "count": 1, "Hirshfeld_charge_e": 0.31, "Hirshfeld_spin": 0.84}, {"part": "Cl", "count": 2, "distances_Å": {"Hf–Cl": 2.408}, "Hirshfeld_charge_e": -0.33, "Hirshfeld_spin": 0.04}, {"part": "Br", "count": 2, "distances_Å": {"Hf–Br": 2.563}, "Hirshfeld_charge_e": -0.33, "Hirshfeld_spin": 0.04}], "angles_degrees": {"Br–Hf–Br": [139], "Br–Hf–Cl": [97], "Cl–Hf–Cl": [139]}, "zero_point_energy_eV": 0.091, "harmonic_wavenumbers_cm⁻¹": "43 70 75 92 97 205 232 322 326", "atoms_Å": "Hf 0.000 0.000 0.000; Cl 1.057 -1.984 -0.864; Cl -2.202 0.759 0.611; Br 0.252 1.431 -2.111; Br 0.958 -0.137 2.374"}}], "run_times": ["search over shapes, conformers and spins, with the learned potential OrbMol-v2, 2 runs (4 to 5 atoms): 15 to 17 s each on 4 vCPUs (AMD EPYC).", "ωB97X-D3(BJ) relaxations of a neutral species, with its vibrations, and its single points in four functionals and with spin–orbit coupling, and its ions at that structure, its Hartree–Fock orbitals and its dipole in small fields, in PySCF, 3 runs (4 to 5 atoms): 387 to 1,282 s each on 8 vCPUs (AMD EPYC).", "CCSD(T) in a quadruple-zeta basis, in PySCF, 18 runs (4 to 5 atoms): 119 to 2,322 s each on 16 vCPUs (AMD EPYC, Intel Xeon).", "search over the ions' shapes, conformers and spins, with the learned potential OrbMol-v2, 3 runs (4 to 5 atoms): 16 to 21 s each on 4 vCPUs (AMD EPYC).", "ωB97X-D3(BJ) relaxations of a cation, with its vibrations, and its single points in four functionals and with spin–orbit coupling, in PySCF, 3 runs (4 to 5 atoms): 447 to 1,066 s each on 8 vCPUs (AMD EPYC, Intel Xeon).", "ωB97X-D3(BJ) relaxations of an anion, with its vibrations, and its single points in four functionals and with spin–orbit coupling, in PySCF, 3 runs (4 to 5 atoms): 814 to 1,189 s each on 8 vCPUs (AMD EPYC).", "ωB97X-D3(BJ) relaxations of a neutral species, with its vibrations, and its single points in four functionals and with spin–orbit coupling, and its ions at that structure, its Hartree–Fock orbitals and its dipole in small fields, in PySCF, 2 runs (1 atoms): 18 to 20 s each on 4 vCPUs (AMD EPYC).", "CCSD(T) in a quadruple-zeta basis, in PySCF, 6 runs (1 atoms): 6 to 16 s each on 4 vCPUs (AMD EPYC).", "ωB97X-D3(BJ) relaxations of a cation, with its vibrations, and its single points in four functionals and with spin–orbit coupling, in PySCF, 2 runs (1 atoms): 14 to 17 s each on 4 vCPUs (AMD EPYC).", "ωB97X-D3(BJ) relaxations of an anion, with its vibrations, and its single points in four functionals and with spin–orbit coupling, in PySCF, 2 runs (1 atoms): 13 to 22 s each on 4 vCPUs (AMD EPYC)."]}